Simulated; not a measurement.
{"formula": "RbNaRuO3", "space_group": "C2/c", "property": "Bader charges", "method": {"name": "r²SCAN, with Bader's analysis of the density", "program": "our DFT code", "known_error": "In our tests on over 100 crystals, our DFT code's and VASP's mean charges of an element differed by 0.01 e in the median, and by about 0.3 e at most, in perchlorates, where our DFT code's match a calculation with all the electrons."}, "notes": ["A Bader charge is not an oxidation state: in a salt it's usually smaller, and in an alloy it also counts how the atoms share the space.", "Our own script averages the atoms' charges, and gives any maximum of the density on a bond between two like atoms of a non-metal or metalloid to those atoms."], "structure": {"cell": {"a": 5.756, "b": 11.107, "c": 5.748, "beta": 100.85}, "sites": [["Rb", "4e", 0, 0.2325, 0.25], ["Na", "4e", 0, 0.9221, 0.25], ["Ru", "4e", 0, 0.5484, 0.25], ["O", "4e", 0, 0.7149, 0.25], ["O", "8f", 0.21, 0.4652, 0.4872]], "relaxed_in": "r²SCAN", "starting_structure": "a calculated one from the Alexandria database"}, "values": {"mean_charges_e": {"Rb": 0.83, "Na": 0.88, "Ru": 1.6, "O": -1.1}, "mean_basin_volumes_Å3": {"Rb": 23.4, "Na": 8.5, "Ru": 13.1, "O": 15.1}}, "ground_state": {"method": "r²SCAN", "program": "our DFT code", "energy_above_hull_meV_per_atom": 57, "magnetic_order": "none"}, "notes_on_the_results": {"notes": ["The remaining notes are on the crystal's structure and ground state.", "At its size, the gap in r²SCAN is typically 20 to 40% too narrow, by our tests, and can be under half the real one."]}, "run_times": {"this_property": ["Our DFT code, r²SCAN single point with Bader charges (12 atoms, 200 k-points): 30 s on 4 vCPUs (Intel Xeon)."]}}